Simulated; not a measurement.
{"guest": "Br", "face": "Cu(110)", "about": "Br in place of Cu, from the face inwards. That bears on whether it gathers at the face of a growing film of Cu, or is buried in it.", "method": "Plane-wave PAW DFT in VASP 6.6.1, with its usual datasets at 450 eV. rev-vdW-DF2 made the structures, from the proposals of the learned potential PET-MAD. RPBE, BEEF-vdW and r²SCAN+rVV10 are single points on those, with all lengths scaled to each one's own lattice. The face is an ideal one, in a small cell with no other defect, and energies are electronic unless they say otherwise. The slab is Cu54, 10.1 Å thick with its lowest 18 atoms held, in a cell of 0.55 nm² by 23.7 Å. Its k-mesh is 3×3 for structures and 7×7 for energies, which are extrapolated from a Gaussian smearing of 0.2 eV, and have a dipole correction. The slab's runs have no spin, and each state was tested for a magnet from one start in rev-vdW-DF2. Against rev-vdW-DF2's, lengths are +2.0% in RPBE, +1.6% in BEEF-vdW, -1.0% in r²SCAN+rVV10. The guest is counted from HBr less ½ H2, in the gas, and the atom that it replaces from solid Cu.", "search": "One Cu atom was replaced in each of 4 of its planes. At each site, PET-MAD relaxed 32 starts up to 1.5 Å off the site, and DFT the lowest one or two that stayed within 2.4 Å of it and left the other atoms on theirs. Any structure in which whole planes of the film had slid was set aside, even if lower, since these values are for the unfaulted film. The guest may be lower between the atoms, on top of the face, or where a neighbour has filled the site, none of which is sought here, and nor is any barrier.", "known_errors": ["Our check against measurements, mostly quoted ones, had only lone atoms in pure metals, with no halogen and only two on a lattice site. It added the interstitials' zero-point energies. For the deepest H's energy against the enthalpy of solution in the bulk, in 14 cases (H), rev-vdW-DF2 was off by a mean 0.11 eV (24% of their mean size), and by 21% in the changes between them, which met our mark. The first figure is 42% in RPBE, 52% in BEEF-vdW and 23% in r²SCAN+rVV10. For the face's state against the deepest, beside the enthalpy of segregation, in 15 cases (C, S, Si and H), rev-vdW-DF2 was off by a mean 0.29 eV (23% of their mean size), and by 56% in the changes between them, which missed our mark. The first figure is 25% in RPBE, 25% in BEEF-vdW and 30% in r²SCAN+rVV10. Those on a lattice site were off by 0.70 eV (50%) and 0.75 eV (79%), against measurements that we had marked beforehand as weak.", "In random samples, the differences between a case's states and tops moved by a mean 0.01 eV (1% of their mean size) and at most 0.10 eV, in 174 cases, with two more k-points each way in rev-vdW-DF2. Lone atoms' formation energies then moved by a mean 0.01 eV (1% of their mean size) and at most 0.14 eV, in 171 cases. The Bader charges' grid wasn't tested.", "Our DFT code, a second code with its own datasets, differed on the energies between states and tops by a mean 0.02 eV (1% of their mean size) and at most 0.14 eV, in 122 cases, and in r²SCAN+rVV10 by a mean 0.02 eV (1% of their mean size) and at most 0.15 eV, in 122 cases. It didn't repeat the formation energies.", "On lattice sites, a larger slab moved those differences in rev-vdW-DF2 by a mean 0.11 eV (13% of their mean size) and at most 0.53 eV, in 18 cases, and the formation energies by a mean 0.09 eV (5% of their mean size) and at most 0.59 eV, in 20 cases.", "Between the atoms, a larger slab moved those differences in rev-vdW-DF2 by a mean 0.08 eV (4% of their mean size) and at most 0.37 eV, in 9 cases, and the formation energies by a mean 0.05 eV (4% of their mean size) and at most 0.20 eV, in 9 cases.", "With three times the starts, on the same potential, 1 of 119 states and 1 of 15 tops were new or over 0.05 eV lower."], "sites": [{"site_under_the_outermost_atoms_Å": 0.0, "outcome": "No minimum was found with the guest on that site. DFT's starts ended 2 with the guest over 2.4 Å from the site."}, {"site_under_the_outermost_atoms_Å": 1.2, "outcome": "No minimum was found with the guest on that site. DFT's starts ended 1 with one of the film's atoms moved by over 1.5 Å and 1 with the guest over 2.4 Å from the site."}, {"site_under_the_outermost_atoms_Å": 2.5, "the_guest_lies": "in the site", "formation_energy_eV": {"rev-vdW-DF2": 2.08, "RPBE": 2.57, "BEEF-vdW": 2.17, "r²SCAN+rVV10": 2.48, "range": "0.49 eV, 21% of their mean size", "signs": "agree"}, "energy_over_that_at_3.7_Å_eV": {"rev-vdW-DF2": -0.09, "RPBE": -0.07, "BEEF-vdW": -0.09, "r²SCAN+rVV10": -0.1, "range": "0.03 eV, of values near zero", "signs": "agree"}, "in_rev-vdW-DF2": {"move_off_the_site_Å": 0.03, "height_over_the_clean_face's_outermost_atoms_Å": -2.51, "nearest_neighbours_Å": {"Cu": [2.59, 2.61, 2.61, 2.61, 2.61, 2.62, 2.62, 2.74, 2.74, 2.74, 2.74, 2.8]}, "bader_charge_e": -0.38, "largest_move_of_a_film_atom_Å": 0.29, "it_and_its_neighbours_Å": "Br 0.00 0.00 -2.51; Cu 0.00 0.00 -5.09; Cu 0.87 -2.46 -2.38; Cu -1.34 -1.88 -3.72; Cu 1.34 1.88 -3.72; Cu -0.87 2.46 -2.38; Cu 2.23 -0.62 -3.74; Cu -2.23 0.62 -3.74; Cu -1.30 -1.84 -0.95; Cu -2.16 0.61 -0.94; Cu 2.17 -0.61 -0.94; Cu 1.30 1.84 -0.95; Cu 0.00 0.00 0.29"}}, {"site_under_the_outermost_atoms_Å": 3.7, "the_guest_lies": "in the site", "formation_energy_eV": {"rev-vdW-DF2": 2.17, "RPBE": 2.64, "BEEF-vdW": 2.25, "r²SCAN+rVV10": 2.58, "range": "0.47 eV, 20% of their mean size", "signs": "agree"}, "in_rev-vdW-DF2": {"move_off_the_site_Å": 0.24, "height_over_the_clean_face's_outermost_atoms_Å": -3.5, "nearest_neighbours_Å": {"Cu": [2.58, 2.58, 2.59, 2.59, 2.62, 2.62, 2.7, 2.75, 2.75, 2.75, 2.75, 2.85]}, "bader_charge_e": -0.37, "largest_move_of_a_film_atom_Å": 0.36, "it_and_its_neighbours_Å": "Br 0.00 0.00 -3.50; Cu -1.34 -1.88 -2.34; Cu 1.34 1.88 -2.35; Cu -2.24 0.62 -2.34; Cu 2.24 -0.62 -2.34; Cu 0.87 -2.46 -3.69; Cu -0.87 2.47 -3.69; Cu 0.00 0.00 -0.80; Cu -2.19 0.62 -5.04; Cu 2.19 -0.61 -5.04; Cu -1.32 -1.86 -5.04; Cu 1.32 1.86 -5.04; Cu 0.00 0.00 -6.34"}}], "run_times": ["rev-vdW-DF2 single points on a crystal at several volumes in VASP (1 atoms): 406 s on 16 vCPUs (AMD EPYC).", "RPBE single points on a crystal at several volumes in VASP (1 atoms): 24 s on 16 vCPUs (AMD EPYC).", "BEEF-vdW single points on a crystal at several volumes in VASP (1 atoms): 333 s on 16 vCPUs (AMD EPYC).", "r²SCAN+rVV10 single points on a crystal at several volumes in VASP (1 atoms): 81 s on 16 vCPUs (AMD EPYC).", "a search with the learned potential PET-MAD, 5 runs (54 atoms): 47 to 73 s each on 16 vCPUs (AMD EPYC, Intel Xeon).", "rev-vdW-DF2 relaxation of a slab in VASP, with the learned potential PET-MAD choosing the steps, 9 runs (54 atoms): 456 to 3,006 s each on 16 vCPUs (AMD EPYC, Intel Xeon).", "rev-vdW-DF2 single point on a slab in VASP, with Bader's charges by critic2, 4 runs (54 atoms): 1,208 to 1,668 s each on 16 vCPUs (AMD EPYC, Intel Xeon).", "RPBE, BEEF-vdW and r²SCAN+rVV10 single points on a slab in VASP, 3 runs (54 atoms): 4,785 to 5,345 s each on 16 vCPUs (AMD EPYC, Intel Xeon).", "rev-vdW-DF2 test for spin in VASP, 3 runs (54 atoms): 711 to 2,219 s each on 16 vCPUs (AMD EPYC, Intel Xeon).", "rev-vdW-DF2 relaxation of a molecule, and its single points in four functionals, in VASP, 2 runs (2 atoms): 132 to 145 s each on 16 vCPUs (AMD EPYC)."]}